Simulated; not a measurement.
{"material": "amorphous Si₇₉Ti₁₃Al₈ oxide", "nominal_atomic_percent": {"Al": 2.7, "O": 66.22, "Si": 26.69, "Ti": 4.39}, "how_its_cells_were_made": "The learned potential PET-MAD-S 1.6 cooled 6 melts of about 100 atoms (starting temperature 4100 to 4300 K) at 89 to 94 K/ps, with its pressure corrected to DFT's, to 45% of their starting temperature, and then to 300 K in a few ps. VASP, in r²SCAN+rVV10 without spin, then relaxed each glass's atoms and volume at 0 K. Springs kept the hot anions from pairing. So fast a quench leaves more disorder than a real glass has, and the composition may really crystallise or unmix.", "cell": "Number 3 of 6. One cell's values scatter about the glass's.", "atoms_in_the_cell": {"Al": 2, "O": 65, "Si": 27, "Ti": 4}, "structure": {"method": "A learned potential's quench, last relaxed in r²SCAN+rVV10 by our DFT code.", "cubic_cell_side_angstrom": 11.444, "positions_angstrom": {"Al": [[4.02, 11.07, 6.38], [0.78, 9.39, 10.15]], "O": [[2.66, 1.21, 8.91], [8.51, 2.15, 7.7], [1.97, 5.96, 8.44], [9.01, 10.97, 7.92], [1.13, 0.41, 4.45], [3.72, 6.03, 3.7], [2.44, 10.42, 6.22], [4.06, 0.12, 10.67], [5.42, 9.35, 10.18], [5.7, 6.95, 5.24], [6.48, 8.85, 2.86], [4.29, 10.55, 8.19], [8.95, 5.32, 10.62], [10.72, 8.18, 4.89], [1.08, 1.22, 6.84], [0.55, 1.01, 1.98], [2.17, 10.11, 9.55], [6.17, 11.17, 0.55], [10.86, 5.75, 8.65], [10.13, 3.39, 9.79], [9.02, 9.06, 2.94], [5.21, 6.94, 1.65], [4.81, 4.33, 5.39], [6.11, 2.01, 4.49], [8.76, 1.88, 4.35], [1.2, 9.07, 0.47], [9.89, 3.58, 5.92], [3.74, 1.36, 6.56], [2.26, 10.47, 2.47], [4.11, 5.14, 8.73], [9.93, 8.07, 0.11], [11.16, 2.89, 3.63], [3.97, 9.52, 0.83], [11.34, 10.28, 6.28], [7.87, 4.15, 1.25], [8.39, 8.8, 9.54], [10.4, 2.98, 1.12], [6.48, 4.41, 3.49], [7.3, 8.15, 0.47], [0.63, 5.69, 0.46], [2.67, 7.77, 2.13], [6.97, 0.43, 9.06], [11.25, 10.13, 3.09], [5.07, 10.0, 5.51], [2.3, 3.42, 7.81], [9.7, 8.56, 7.36], [3.17, 5.39, 1.17], [9.08, 4.47, 3.58], [2.23, 4.14, 10.5], [11.19, 7.58, 2.42], [7.74, 9.1, 5.17], [3.91, 7.88, 8.54], [0.64, 7.76, 7.19], [7.69, 6.49, 2.51], [7.25, 0.48, 6.24], [3.48, 6.36, 6.35], [7.27, 3.78, 6.01], [8.12, 1.92, 11.18], [1.47, 3.43, 1.57], [10.79, 9.94, 9.43], [8.68, 10.45, 11.42], [7.44, 11.22, 3.67], [8.65, 4.74, 7.98], [6.21, 8.71, 7.68], [0.71, 7.65, 9.91]], "Si": [[3.74, 6.53, 2.17], [4.47, 5.9, 5.12], [6.16, 3.6, 4.85], [2.65, 4.44, 8.99], [8.59, 3.56, 6.91], [3.55, 6.46, 7.93], [0.53, 6.85, 8.53], [0.16, 2.59, 2.08], [5.02, 9.09, 8.66], [0.93, 11.25, 2.98], [1.13, 11.28, 5.96], [9.74, 3.2, 4.34], [10.98, 8.7, 6.39], [4.94, 10.4, 11.36], [9.47, 9.59, 8.59], [2.46, 1.84, 7.42], [3.22, 11.25, 9.35], [6.69, 7.57, 1.86], [7.68, 9.63, 3.64], [9.65, 4.83, 9.27], [8.55, 8.85, 11.16], [7.9, 0.67, 7.74], [10.54, 8.72, 3.37], [1.86, 4.64, 0.59], [7.8, 4.87, 2.66], [7.41, 1.03, 4.7], [2.53, 9.24, 1.48]], "Ti": [[7.52, 0.33, 10.86], [9.09, 3.51, 11.43], [6.15, 8.64, 5.85], [0.04, 7.41, 0.66]]}}, "density": {"method": "The volume that VASP's r²SCAN+rVV10 gave after the learned potential's quench.", "known_error": "It was 4% from the measured density (root mean square) in 45 oxide glasses and dense films.", "g_per_cm3": 2.26}, "thermal_conductivity": {"method": "Calculated by the harmonic theory of Allen and Feldman, in r²SCAN+rVV10 without spin, by our plane-wave PAW DFT code. That relaxed the cell's atoms again at its volume, to 0.003 eV/Å, and found its force constants by perturbation theory, at 500 eV and Γ. They were interpolated to 4×4×4 wavevectors, with the long-ranged forces of the Born charges. A mode's diffusivity sums its couplings to the others by the heat flux, and we gave that sum's delta function a Gaussian's standard deviation of 1.5 meV, which is four spacings of the lower half of the modes. The modes have Bose–Einstein statistics, and the structure is frozen at every temperature. Anharmonicity, the long free paths of sound waves, any electrons' heat and a film's interfaces are left out.", "known_error": "It usually reads low, and it failed its check on films. For about 55 bulk oxide glasses at room temperature, it gave a median 0.8 of the measured value, and 0.65 to 1.1 for eight in ten. About a quarter of those were measured as diffusivities, which we multiplied by our own heat capacities. For 19 oxide and nitride films the median was 0.8 too, but that range was 0.5 to 1.6, and it predicted the changes between one laboratory's films no better than assuming none. In–Zn and In–Ga–Zn oxides read 0.45 to 0.75, and no oxide of Hf or Zr could be checked. Other temperatures are nearly unchecked, and the cold values can be much lower still, as Si₃N₄'s was at 100 K.", "at_300_k_w_per_m_k": 0.821, "along_x_y_and_z_at_300_k_w_per_m_k": [0.642, 0.869, 0.953], "by_temperature_w_per_m_k": {"100 K": 0.414, "150 K": 0.572, "200 K": 0.682, "250 K": 0.761, "300 K": 0.821, "400 K": 0.904, "500 K": 0.957, "600 K": 0.991}}, "dielectric_response": {"method": "Perturbation theory in r²SCAN+rVV10 by our DFT code, on a shifted 2×2×2 mesh, with the ions' part from the harmonic modes at Γ. One soft mode can dominate that part in a cell.", "known_error": "These weren't themselves checked against measurements. In 356 oxide cells both constants were a median 2% above those of a method in VASP, whose static constant erred by about 25% against measured oxides. That one was 1.6 to 1.8 times too high for five of nine films with much La or Zr, and only 0.4 to 0.6 of the four highest measured constants, those of Nb₂O₅, SrTa₂O₆, LaLuO₃ and a bismuth borate.", "electronic_dielectric_constant": 2.31, "static_dielectric_constant": 4.44, "mean_born_charges_e": {"Al": 2.62, "O": -1.67, "Si": 3.27, "Ti": 3.81}}, "run_times": ["r²SCAN+rVV10 relaxation, perturbation theory with a field and Allen–Feldman sums in our DFT code (98 atoms): 437 s on 16 vCPUs (AMD EPYC)."]}